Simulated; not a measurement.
{"property": "binding of a point defect to a dislocation", "host": "GaSb", "host_structure": "zinc-blende", "dislocation": "90° Shockley partial", "burgers_vector": "1/6⟨112⟩, 2.50 Å long", "line": "⟨110⟩", "glide_plane": "{111}", "core": "Ga core", "form": "glide set, with the double-period reconstruction", "defect": "Mg in place of Ga", "series": ["Substitutes for Ga, and its vacancy, at the 90° Shockley partial (Ga core; double period) in GaSb, by defect", "Mg in place of Ga at the dislocations of GaSb, by dislocation"], "definition": "The defect's energy in the perfect crystal less that at its best place found at the core, each over the same cell without it, so that a positive value means attraction. The defect is defined by the atoms added and removed, and may take any shape. The main value has the Fermi level at the middle of each method's own gap, and on each side the charge that HSE06 makes stable there, among those found. The cores' own bands keep their filling.", "cell": "A periodic cell of 576 atoms, 17.3 Å long along the line, has two straight dislocations of opposite sign, joined by a ribbon of intrinsic stacking fault. Each lies 21 Å from the nearest other, and the cell was strained to cancel its mean stress, except along the line. The two cores are chemically unlike, and can carry opposite charges, which shifts each one's electrostatic potential. One dislocation takes the defect.", "method": "Plane-wave PAW DFT in our DFT code, at 0 K, with no vibrations or spin–orbit coupling. Every run has a cutoff of 330 eV (the middle of its fade, and below the program's default for many elements), with our DFT code's larger frozen core for Sb, and Gaussian smearing of 0.01 eV. r²SCAN relaxed the structures, at its own lattice. The values in HSE06 and a dielectric-dependent r²SCAN hybrid (6.4% exact exchange, which is 1/ε∞ in r²SCAN) are single points on those. Each supercell's energy follows our DFT code's search for lower electronic states, magnetic ones included. The reference is a perfect supercell of 576 atoms with the same length along the line. Forces are under 0.02 eV/Å, at the k-point (¼, ¼, ¼). Charged cells have Kumagai and Oba's correction, with r²SCAN's static permittivity (a mean of 16.8), and the two cells are aligned by the potential at the atoms farthest from the cores. A charge counts only where our own test finds its carriers bound to the defect, and not spread through the cell or along a core. A carrier that only a hybrid's own relaxation would trap is missed.", "search": "At the core the learned potential PET-MAD made 64 relaxations, from unlike sites and from random leaps. At each charge of the main search another learned potential relaxed 44 starts. DFT relaxed 23 structures: the lowest of those and some sites picked for their strain or bonding, and at other charges its own lowest and some with a bond opened. The perfect crystal was searched likewise, with 4 in DFT.", "known_errors": "This kind of calculation missed its small check against measurements. In Si, r²SCAN binds neutral O 44% and neutral B 90% more strongly than measured, and neutral Au 53% more weakly, though measurements average over sites. A weaker check of sites, mostly against images of nitride alloys, passed with 9 of 10: in eight cases in GaN, AlN and diamond (four from one experiment) r²SCAN puts the solute on the observed side of the core, as its size alone would, and in GaN it picks the dislocation that gathers more Al, but not the one that gathers more Mg. Binding energies in other hosts, and the charge levels, are unchecked. In 15 repeats, a cell with 1.8 times the atoms changed r²SCAN's binding by 0.025 eV (3%) on average, and by up to 0.08 eV (20%) for a charged dopant in GaAs. In 5, a longer line changed it by 0.016 eV (1%) on average. In 29 random cases, two searches from different seeds, one twice as wide and neither with exchanges of atoms, gave main values within 0.05 eV in 25. For a vacancy and an interstitial in SiC they differed by 0.6 and 0.7 eV (19 and 66%). In 6 cases the energy at some charge differed by over 0.1 eV, so the other charges and the levels are less sure. On 67 bindings in 14 semiconductors, r²SCAN in VASP differed by 0.024 eV (2%) on average, and at most by 0.18 eV (43%), for Cu in InP. That leaves out five in which VASP ended in another spin state, and those in which it gave no value. In 58 tests of r²SCAN, PBEsol and RPBE on small cells, these settings gave forces within 0.5% of those at 600 eV with the default cores.", "doubts": ["A charged defect's binding here includes the electrostatic potential of a charged line, which depends on the distance to the other core, and in a real crystal on its screening.", "Some of these results are doubtful; see the notes after them."], "charge": {"at_the_core": -1, "in_the_perfect_crystal": -1}, "binding_energy_eV": {"r²SCAN": 0.21, "HSE06": 0.2, "dielectric-dependent r²SCAN hybrid": 0.21}, "agreement": "All find attraction. They span 0.01 eV, or 5% of their mean size.", "by_charge": {"+3": {"r²SCAN at the core": "4 Sb + 1 Ga at 2.76–3.41 Å, 0.0 μB, but not stable while the clean core is neutral, so the core itself may hold these carriers", "r²SCAN in the perfect crystal": "not calculated"}, "+2": {"r²SCAN at the core": "leaves holes in a band", "r²SCAN in the perfect crystal": "not calculated"}, "+1": {"r²SCAN at the core": "4 Sb + 1 Ga at 2.77–3.38 Å, 0.0 μB", "r²SCAN in the perfect crystal": "leaves holes in a band"}, "0": {"r²SCAN at the core": "4 Sb at 2.78–2.81 Å, 1.0 μB", "r²SCAN in the perfect crystal": "leaves holes in a band"}, "−1": {"r²SCAN at the core": "4 Sb at 2.78–2.82 Å, 0.0 μB", "r²SCAN in the perfect crystal": "4 Sb at 2.74 Å, 0.0 μB", "binding_eV": {"r²SCAN": 0.21, "HSE06": 0.2}}}, "charge_levels": {"about": "Transitions between the charges that count, in eV above the perfect crystal's valence edge, so with no shallow, hydrogen-like ones. HSE06 has only the charges that r²SCAN makes stable in or near its gap, at the core or in the crystal. The core's are given only within the window in which the clean core stays neutral, as judged by the clean array's bands and by opening a bond to trap two carriers.", "r²SCAN": {"crystal's_gap": 0.42, "in_the_perfect_crystal": "none found", "window": [0.07, 0.37], "at_the_core": {"0/−1": 0.11}, "binding_eV_with_the_Fermi_level_at_the_window's_ends": [0.25, 0.21]}, "HSE06": {"crystal's_gap": 0.78, "in_the_perfect_crystal": "none found", "window": [0.1, 0.68], "at_the_core": {"+1/−1": 0.3}, "binding_eV_with_the_Fermi_level_at_the_window's_ends": [0.6, 0.2]}}, "by_place": {"about": "r²SCAN's binding at each unlike place that it relaxed, with the charge −1 there and in the perfect crystal. It leaves out 2 where the defect didn't hold that charge or the other dislocation changed, which may be lower.", "columns": ["x from the core's middle (Å)", "y", "the clean site's volume (% over the crystal's)", "nearest atoms", "binding (eV)"], "rows": [[-0.1, -3.3, 6.4, "4 Sb at 2.78–2.82 Å", 0.21], [0.0, -3.3, 5.2, "4 Sb at 2.76–2.84 Å", 0.13], [10.0, -10.5, 0.1, "4 Sb at 2.74 Å", 0.01, "between the dislocations"], [-0.7, 0.2, -4.4, "1 Ga + 3 Sb at 2.66–2.78 Å", -0.42], [2.3, 3.8, -5.5, "4 Sb at 2.70–2.73 Å", -0.55]]}, "structures_in_r²SCAN": {"about": "Of the main states. Atoms are given in Å from the guest, with z along the line, and at the core y normal to {111}. The crystal's nearest neighbours are 2.66 Å apart. A Löwdin charge depends on its basis, and suits only a comparison of the two places.", "clean_core": {"period_ang": 8.67, "in_8.67_ang_of_line": {"rings_of_3_4_5_or_7_atoms": {"5": 4, "7": 8}, "atoms_without_their_four_usual_neighbours": {"Ga bonded to 1 Ga and 3 Sb": 4}}, "shortest_and_longest_bonds_ang": {"Ga–Sb": [2.61, 2.79], "Ga–Ga": [2.49, 2.5]}, "least_and_greatest_bond_angle_deg": [91, 135]}, "at_the_core": {"ang_from_the_core's_middle": 3.3, "side": "away from the extra half-plane (stretched)", "clean_site's_Voronoi_volume_percent_over_the_crystal's": 6.4, "clean_site's_neighbours": {"Sb": 4}, "electron's_potential_energy_at_the_clean_site_over_the_far_atoms'_eV": 0.1, "nearest_atoms": "4 Sb at 2.78–2.82 Å", "ang_off_its_site": 0.09, "host_atoms_that_moved_over_0.3_bonds": 0, "Lowdin_charge_e": 1.35, "moment_added_to_the_cell_muB": 0.0, "charge_correction_eV": 0.04, "atoms": ["Mg 0.00 0.00 0.00", "Sb -0.81 2.63 -0.43", "Sb -2.61 -0.95 0.11", "Sb 1.53 -0.89 -2.16", "Sb 1.56 -0.93 2.15", "Ga 0.82 3.65 1.35", "Ga 0.35 -0.01 4.30", "Ga 1.43 -3.55 -2.13", "Ga 0.35 0.00 -4.37", "Ga -2.50 -3.59 0.10", "Ga -3.87 -0.06 -2.06", "Ga 1.44 -3.58 2.21", "Ga -3.85 -0.04 2.29", "Ga 4.07 -0.05 -2.09", "Ga 4.12 -0.09 2.26", "Ga -0.72 3.68 -2.89", "Ga -3.22 3.49 0.13", "Sb 0.88 2.60 3.91"]}, "in_the_perfect_crystal": {"nearest_atoms": "4 Sb at 2.74 Å", "ang_off_its_site": 0.01, "host_atoms_that_moved_over_0.3_bonds": 0, "Lowdin_charge_e": 1.35, "moment_added_to_the_cell_muB": 0.0, "charge_correction_eV": 0.04, "atoms": ["Mg 0.00 0.00 0.00", "Sb 1.30 -0.92 -2.23", "Sb 1.30 -0.92 2.23", "Sb -2.58 -0.92 0.00", "Sb 0.01 2.74 0.00", "Ga 0.03 -0.02 -4.35", "Ga 0.04 -0.02 4.35", "Ga -3.78 -0.02 -2.16", "Ga -3.78 -0.02 2.16", "Ga -1.24 3.58 -2.16", "Ga -1.24 3.58 2.16", "Ga -2.54 -3.54 0.00", "Ga 2.49 3.58 0.00", "Ga 1.28 -3.54 2.20", "Ga 1.28 -3.54 -2.20", "Ga 3.77 -0.02 -2.20", "Ga 3.77 -0.02 2.20"]}}, "notes_on_the_results": {"doubts": ["Our DFT code warned of gap_may_close in HSE06 and the dielectric-dependent r²SCAN hybrid."]}, "run_times": ["r²SCAN relaxation of the host alone in the dipole's cell, with a search for lower electronic states, in our DFT code (576 atoms): 64 s on one H100.", "a search of a defect's sites and shapes, with the learned potential PET-MAD, 2 runs (576 atoms): 170 to 254 s each on 16 vCPUs (AMD EPYC).", "r²SCAN relaxation of the defect in the dipole's cell, with a search for lower electronic states, in our DFT code, 23 runs (576 atoms): 60 to 186 s each on one H100.", "relaxations with a learned potential, and not DFT, 8 runs (576 atoms): 3 to 17 s each on one shared H100.", "r²SCAN relaxation of the host after the guest has left, in the dipole's cell, with a search for lower electronic states, in our DFT code, 2 runs (576 atoms): 73 to 91 s each on one H100.", "HSE06 single point of the defect in the dipole's cell, with a search for lower electronic states, in our DFT code, 3 runs (576 atoms): 158 to 173 s each on one H100.", "HSE06 single point of the host alone in the dipole's cell, with a search for lower electronic states, in our DFT code (576 atoms): 132 s on one H100.", "r²SCAN relaxation of carriers that the clean core traps, in the dipole's cell, with a search for lower electronic states, in our DFT code, 2 runs (576 atoms): 65 to 146 s each on one H100.", "HSE06 single point of carriers that the clean core traps, in the dipole's cell, with a search for lower electronic states, in our DFT code (576 atoms): 147 s on one H100.", "dielectric-dependent r²SCAN hybrid single point of the defect in the dipole's cell, with a search for lower electronic states, in our DFT code (576 atoms): 180 s on one H100.", "dielectric-dependent r²SCAN hybrid single point of the host alone in the dipole's cell, with a search for lower electronic states, in our DFT code (576 atoms): 180 s on one H100.", "r²SCAN relaxation of the host alone in the perfect supercell, with a search for lower electronic states, in our DFT code (576 atoms): 57 s on one H100.", "r²SCAN relaxation of the defect in the perfect supercell, with a search for lower electronic states, in our DFT code, 3 runs (576 atoms): 59 to 67 s each on one H100.", "r²SCAN relaxation of the defect in the perfect supercell, with a search for lower electronic states, in our DFT code (576 atoms): 1,587 s on 60 vCPUs (AMD EPYC).", "HSE06 single point of the defect in the perfect supercell, with a search for lower electronic states, in our DFT code (576 atoms): 157 s on one H100.", "HSE06 single point of the host alone in the perfect supercell, with a search for lower electronic states, in our DFT code (576 atoms): 136 s on one H100.", "dielectric-dependent r²SCAN hybrid single point of the defect in the perfect supercell, with a search for lower electronic states, in our DFT code (576 atoms): 176 s on one H100.", "dielectric-dependent r²SCAN hybrid single point of the host alone in the perfect supercell, with a search for lower electronic states, in our DFT code (576 atoms): 161 s on one H100."]}